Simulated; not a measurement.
{"formula": "K3ReCl7", "space_group": "Cm", "property": "effective masses", "method": {"name": "r²SCAN+rVV10 without spin–orbit coupling or phonons, as the bare bands' conductivity masses, averaged over each edge's carriers at 300 K", "program": "The DFT code and BoltzTraP2 26.3.1"}, "notes": ["A carrier's mass is the harmonic mean over directions.", "The distance to the next band is the least at one k-point, among the states within 0.1 eV of the edge.", "Spin–orbit coupling on its heavy atoms can change the masses markedly.", "The moments are held in their order, which a real crystal may have lost at 300 K. Another order, even of nearly the same energy, can halve or double a heavy mass.", "Values are capped at 50 mₑ. A heavier mass is only rough, and the interpolation's noise can make it far too light.", "The remaining notes are on the crystal's structure and ground state.", "Without a U, the gap in r²SCAN+rVV10 of a compound with moments on an open d shell can be several times too narrow.", "With spin–orbit coupling a gap in r²SCAN+rVV10 is usually too narrow, so it needn't be nearer the real one than the gap without.", "The magnetic orders were compared without spin–orbit coupling, which is strong on Re, and can change which is lowest.", "r²SCAN+rVV10 can choose the wrong magnetic order, or give one to a crystal that really has none."], "caution": "Some of these results are doubtful; see the notes after them.", "structure": {"cell": {"a": 8.729, "b": 9.341, "c": 8.062, "beta": 107.21}, "sites": [["K", "2a", 0, 0, 0], ["K", "4b", 0.0628, 0.2691, 0.5498], ["Re", "2a", 0.4825, 0, 0.0604], ["Cl", "2a", 0.3525, 0, 0.2857], ["Cl", "2a", 0.6137, 0, 0.8444], ["Cl", "2a", 0.8825, 0, 0.6059], ["Cl", "4b", 0.1546, 0.3183, 0.2106], ["Cl", "4b", 0.3072, 0.1768, 0.9004]], "relaxed_in": "r²SCAN+rVV10", "starting_structure": "a calculated one from the Alexandria database"}, "values": {"electron_mass_mₑ": "over 50", "electron_masses_by_direction_mₑ": {"along b": "over 50", "at 19° from the normal to the bc plane": "over 50", "at 19° from c": "over 50"}, "electron_density_of_states_mass_mₑ": 23, "effective_density_of_conduction_states_at_300_K_per_cm3": 2.8e+21, "distance_to_the_next_conduction_band_of_its_spin_eV": 0.0, "hole_mass_mₑ": 28, "hole_masses_by_direction_mₑ": {"along b": 16, "at 5° from the normal to the bc plane": 35, "at 5° from c": "over 50"}, "hole_density_of_states_mass_mₑ": 13, "effective_density_of_valence_states_at_300_K_per_cm3": 1.2e+21, "distance_to_the_next_valence_band_of_its_spin_eV": 0.04}, "ground_state": {"method": "r²SCAN+rVV10", "program": "dft", "energy_above_hull_meV_per_atom": 83, "magnetic_order": "antiferromagnetic"}, "notes_on_the_results": {"notes": ["Electrons: 60 mₑ along b, 150 at 19° from the normal to the bc plane and 190 at 19° from c, with a harmonic mean of 110. Their density-of-states mass, with all bands and valleys, is 23.1 mₑ. At the edge's own wavevector, the next band of its spin lies 0.02 eV higher. Among the states within 0.1 eV of the edge, that vertical distance falls to zero.", "Holes: 15.6 mₑ along b, 34.6 at 5° from the normal to the bc plane and 67 at 5° from c, with a harmonic mean of 27.8. Their density-of-states mass, with all bands and valleys, is 13.3 mₑ. At the edge's own wavevector, the next band of its spin lies 0.12 eV lower. Among the states within 0.1 eV of the edge, that vertical distance falls to about 0.04 eV.", "The magnetic cell is twice as large as the crystal's primitive cell. That folds the bands, so the next band can be the same one, brought from another wavevector.", "The remaining notes are on the crystal's structure and ground state.", "The crystal's relaxation moved far from the starting structure."], "on_the_method": {"known_error": "We have no test on magnets or on bands as narrow as its electrons' and holes', whose masses depend strongly on the functional, and whose real carriers often hop as small polarons."}}, "run_times": {"this_property": ["r²SCAN+rVV10 single point with band energies, 5 runs (22 atoms, 72 k-points, spin-polarised): from 45 s (bands at 1 k-point) to 7.9 min (bands at 320 k-points) on 16 vCPUs (Intel Xeon), summing to 16 min.", "BoltzTraP2, band interpolation and Boltzmann transport (22 atoms, 12 bands, 134 irreducible k-points): 4 s on 4 vCPUs (AMD EPYC).", "Together these used 4.3 vCPU-hours."]}}